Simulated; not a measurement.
{"formula": "LiNH2SO3", "space_group": "Pca2_1", "property": "orbital make-up of the electronic states", "method": {"name": "r²SCAN, with Löwdin's projections of the states", "program": "our DFT code", "known_error": "In our tests on 61 crystals, our DFT code and VASP agreed within 0.05 eV on a centre and 1 point on a share nine times in ten, but another choice of orbitals often changes a share by 10 to 60% of itself, and typically moves a centre by 0.1 eV, or by 0.3 for an early metal's d and 0.7 for a metal's p."}, "notes": ["Our DFT code projects the states on free atoms' orbitals, made orthogonal by Löwdin's method, and our own script averages over energy, so counts and shares are approximate.", "A shell's centre is the mean energy of the middle 80% of its filled states, over all its element's atoms, and its marks are the means around their 10% and 90% points. Its count includes its share of the bonds, so a formally empty shell has one too.", "What a shell has below the lowest energy that is counted, as in the 2s bands of N, O and F, is left out, so its count can be short.", "Energies are from the valence-band top, and states are counted down to −12 eV. A shell may have gaps between its marks, so its centre is a mean and needn't be a level. Weight in a distant band can pull a mark far out, and the centre too.", "The shares of the highest filled and the lowest empty state are means over any states that are degenerate with them. Those within 0.3 eV can differ, since a flatter band nearby can outweigh that state.", "The remaining notes are on the crystal's structure and ground state.", "The gap in r²SCAN is typically 20 to 30% too narrow, by our tests."], "caution": "Some of these results are doubtful; see the notes after them.", "values": {"filled_shells": {"N 2p": {"electrons_per_atom": 4.3, "centre_eV": -4.01, "lower_mark_eV": -8.1, "upper_mark_eV": -0.1}, "H 1s": {"electrons_per_atom": 0.5, "centre_eV": -6.73, "lower_mark_eV": -9.4, "upper_mark_eV": -3.8}, "S 3p": {"electrons_per_atom": 1.3, "centre_eV": -6.37, "lower_mark_eV": -7.6, "upper_mark_eV": -4.1}, "O 2p": {"electrons_per_atom": 4.9, "centre_eV": -2.83, "lower_mark_eV": -6.6, "upper_mark_eV": -0.5}}, "shares_within_0.3_eV_of_the_valence_band_top_percent": {"N 2p": 54, "O 2p": 42, "the rest": 4}, "shares_within_0.3_eV_of_the_conduction_band_bottom_percent": {"H 1s": 14, "O 2p": 3, "N 2p": 1, "the rest": 82}, "shares_of_the_highest_filled_state_percent": {"N 2p": 53, "O 2p": 43, "the rest": 4}, "shares_of_the_lowest_empty_state_percent": {"H 1s": 14, "O 2p": 2, "N 2p": 1, "the rest": 84}}, "structure": {"cell": {"a": 16.31, "b": 5.026, "c": 8.28}, "sites": [["Li", "4a", 0.0932, 0.0584, 0], ["Li", "4a", 0.1559, 0.5495, 0.2062], ["N", "4a", 0.087, 0.4756, 0.7105], ["N", "4a", 0.1663, 0.9859, 0.4907], ["H", "4a", 0.0305, 0.5165, 0.7575], ["H", "4a", 0.0944, 0.5701, 0.6026], ["H", "4a", 0.159, 0.0808, 0.5984], ["H", "4a", 0.2219, 0.0247, 0.4402], ["S", "4a", 0.0909, 0.051, 0.3674], ["S", "4a", 0.1597, 0.5591, 0.8366], ["O", "4a", 0.0191, 0.9409, 0.446], ["O", "4a", 0.0821, 0.3371, 0.3359], ["O", "4a", 0.1144, 0.9116, 0.2176], ["O", "4a", 0.1372, 0.4186, 0.9865], ["O", "4a", 0.1621, 0.8471, 0.8638], ["O", "4a", 0.2347, 0.4606, 0.7636]], "relaxed_in": "r²SCAN", "starting_structure": "a measured one from the Crystallography Open Database"}, "ground_state": {"method": "r²SCAN", "program": "our DFT code", "energy_above_hull_meV_per_atom": 78, "magnetic_order": "none"}, "notes_on_the_results": {"notes": ["The rest of the states lies in shells that aren't named, such as most elements' outer s, or in no orbital, as between the atoms. At the conduction-band bottom it is so large that the named shells are a poor description. Most metals' empty p shells aren't projected on, so their neighbours' counts and shares take in part of that weight."]}, "run_times": {"this_property": ["Our DFT code, r²SCAN single point with density of states (64 atoms, 45 k-points, 308-point k-mesh for the density of states): 2.0 min on 16 vCPUs (AMD EPYC)."]}}